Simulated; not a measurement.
{"formula": "Sc5GeSe5", "space_group": "C2/m", "property": "Bader charges", "method": {"name": "r²SCAN, with Bader's analysis of the density", "program": "our DFT code", "known_error": "In our tests on over 100 crystals, our DFT code's and VASP's mean charges of an element differed by 0.01 e in the median, and by about 0.3 e at most, in perchlorates, where our DFT code's match a calculation with all the electrons."}, "notes": ["Sites are numbered by element in the order of the structure's list, and are given only where an element's atoms differ by 0.05 e or more.", "A Bader charge is not an oxidation state: in a salt it's usually smaller, and in an alloy it also counts how the atoms share the space.", "Our own script averages the atoms' charges, and gives any maximum of the density on a bond between two like atoms of a non-metal or metalloid to those atoms.", "Electrons between the atoms, as in an electride, count as an atom's unless the density has a maximum there."], "values": {"mean_charges_e": {"Sc": 1.7, "Ge": -1.88, "Se": -1.32}, "charges_of_unlike_sites_e": {"Se1": -1.26, "Se2": -1.33, "Se3": -1.33}, "mean_basin_volumes_Å3": {"Sc": 11.1, "Ge": 30.5, "Se": 31.4}}, "structure": {"cell": {"a": 12.214, "b": 5.449, "c": 7.696, "beta": 108.43}, "sites": [["Sc", "2a", 0, 0, 0], ["Sc", "4i", 0.3383, 0, 0.6698], ["Sc", "4i", 0.3407, 0, 0.1707], ["Ge", "2b", 0, 0.5, 0], ["Se", "2d", 0, 0.5, 0.5], ["Se", "4i", 0.1699, 0, 0.3341], ["Se", "4i", 0.1697, 0, 0.8365]], "relaxed_in": "r²SCAN", "starting_structure": "a calculated one from the Alexandria database"}, "ground_state": {"method": "r²SCAN", "program": "our DFT code", "energy_above_hull_meV_per_atom": 0, "magnetic_order": "none"}, "run_times": {"this_property": ["Our DFT code, r²SCAN single point with Bader charges (11 atoms, 420 k-points): 17 s on 16 vCPUs (AMD EPYC)."]}}